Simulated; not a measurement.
{"formula": "Al2SiO5", "space_group": "P-1", "property": "point defect", "of": {"defect": "Cl on O's site", "site": ["O", "2i", 0.3192, 0.1223, 0.3151]}, "method": {"name": "r²SCAN supercell at one k-point, searched from several starting structures in PBEsol, relaxed in VASP, given its energies by single points in our DFT code, corrected for its size, and set against HSE06's band edges, with VASP's changes of energy in a larger supercell of 224 atoms", "program": "VASP 6.6.1 for the supercells' structures, with our DFT code for their energies, our DFT code for the band edges and the permittivity, and pydefect 0.10.1 for the correction", "known_error": "Twenty donors' levels were 0.15 eV from measured ones on average, but the seven deeper than 0.1 eV were 0.4 off and the worst 1.4; formation energies were 0.5 eV off for Schottky and Frenkel pairs, nearly all in halides, and a like calculation of neutral oxygen vacancies was 0.8 eV off; those tests had no larger supercell. All those tests but the oxygen vacancies' had VASP's energies for the supercells, and not our DFT code's. The cells weren't relaxed again in our DFT code, which would usually change the energies only slightly."}, "notes": ["Only the nearest neighbours are listed, so longer bonds may be left out. An element's sites are numbered in the order in which the structure lists them. HSE06 often makes so wide a gap too narrow, by a few tenths of an eV or, in the widest, by over 2 eV, so levels may lie further from one edge or both than is given, and one just inside the true gap may be missed. The edges' error also passes into the formation energies of charged states, and of those with a shallow or localised carrier.", "The remaining notes are on the crystal's structure and ground state.", "The gap in r²SCAN is typically 20 to 30% too narrow, by our tests."], "caution": "Some of these results are doubtful; see the notes after them.", "values": {"host_band_gap_eV": 7.7, "stable_charges": [1, -1], "further_charges_may_be_stable": true, "transition_levels": [{"charges": "+1/-1", "above_valence_band_eV": 6.99, "below_conduction_band_eV": 0.71}], "formation_energy_with_fermi_level_at_valence_band_top_eV": {"+1": -1.1, "-1": 12.88}, "formation_energy_with_fermi_level_in_mid_gap_eV": 2.75, "growth_for_these_energies": {"favours_the_defect": "most", "chemical_potentials_from_elements_at_0_K_eV": {"Cl": -1.89, "O": -4.55}, "in_equilibrium_with": ["elemental Si", "solid AlCl₃ from the Materials Project", "solid AlOCl from the Materials Project"]}}, "structure": {"cell": {"a": 5.572, "b": 7.126, "c": 7.851, "alpha": 74, "beta": 89.98, "gamma": 78.88}, "sites": [["Al", "2i", 0.042, 0.3246, 0.296], ["Al", "2i", 0.1405, 0.9004, 0.3864], ["Al", "2i", 0.3357, 0.1115, 0.083], ["Al", "2i", 0.4504, 0.7028, 0.6988], ["Si", "2i", 0.2065, 0.7037, 0.065], ["Si", "2i", 0.3106, 0.2912, 0.6684], ["O", "2i", 0.0344, 0.2911, 0.0533], ["O", "2i", 0.0711, 0.2823, 0.5547], ["O", "2i", 0.1392, 0.8785, 0.6307], ["O", "2i", 0.1669, 0.8914, 0.1524], ["O", "2i", 0.2558, 0.4983, 0.2309], ["O", "2i", 0.2555, 0.501, 0.7249], ["O", "2i", 0.3192, 0.1223, 0.3151], ["O", "2i", 0.3711, 0.1094, 0.8532], ["O", "2i", 0.4352, 0.7167, 0.9354], ["O", "2i", 0.4549, 0.7249, 0.4546]], "relaxed_in": "r²SCAN", "starting_structure": "a measured one from the Crystallography Open Database"}, "ground_state": {"method": "r²SCAN", "program": "our DFT code", "energy_above_hull_meV_per_atom": 0, "magnetic_order": "none"}, "notes_on_the_results": {"notes": ["Charges from +1 to −1 were calculated, in a supercell of 96 atoms whose images lie 9.6 Å apart. There, at one mean-value k-point, away from Γ, VASP relaxed 40 defect structures with PBEsol, and then, with r²SCAN, the best at each charge that the defect held. A relaxation stops, often at its first step in the second functional, once it is predicted to gain under 4 meV more in the first or 8 meV in the second, and that gain is counted. One that runs out of steps may have up to 50 meV left. The size correction (after Kumagai and Oba) uses a static permittivity of 7.7 to 8.3 by axis. Each of three sites of O had its own search through the charges. The numbers here are for the site O7, on which the defect costs least in PBEsol at a charge of +1. Of the ten sites that O has, only three were calculated.", "Aligned by the mean electrostatic potential, HSE06's valence-band top lies 0.93 eV below r²SCAN's, and its conduction-band bottom 0.14 eV above r²SCAN's, whose gap is 6.63 eV with the supercell's settings. Unless it is said below, a deep level stays put while those edges move, so its depth changes by that edge's shift.", "The formation energies and levels are from single points in our DFT code with r²SCAN, at the same k-point, on the structures that VASP relaxed: the perfect cell's and the defect's at charges of +1, 0 and −1. The elements' energies are our DFT code's too, as the chemical potentials are. The structures, the spins, the orbitals that decide which states count, the trapped electron's binding and the changes in the larger supercell are VASP's. So are r²SCAN's own gap and band edges above. Any other structure's energy is VASP's, plus the two codes' difference at the nearest of those charges.", "With r²SCAN, VASP also relaxed the states that are stable or nearly so in a larger supercell, of 224 atoms whose images lie 13.2 Å apart, and corrected them likewise. That changed their energies by −0.11 eV at +1 and −0.21 eV at −1. The results include those changes, while the structures and any other state's energy are the first cell's. Counting from the valence-band top, the first cell alone gave (+1/−1) unsettled at 7.04 eV. A still larger cell might move the formation energy by up to as much again, either way.", "The level (+1/−1) is where those two charges cross, but the charge 0 may be stable between them, since the search for a trapped electron found only one that has at most a quarter of its orbital on any one atom, and whose depth this method can't give. Such a carrier can still be a small polaron that one atom shares with its neighbours. By r²SCAN or r²SCAN+rVV10, with the self-interaction taken out, most that we examined had over two thirds of their orbital on seven atoms. The charge of −1 may not be stable at all, since the state at a charge of 0 may lie lower.", "At a charge of +1, it has 4 Al at 2.19 to 2.33 Å and 2 O at 2.56 to 2.63 Å, where O had 4 Al at 1.85 to 1.98 Å and 2 O at 2.69 to 2.77 Å, and lies 0.5 Å off the site. At a charge of −1, it has 4 Al at 2.20 to 2.37 Å and 2 O at 2.55 to 2.61 Å, where O had 4 Al at 1.85 to 1.98 Å and 2 O at 2.69 to 2.77 Å, and lies 0.6 Å off the site.", "The levels on the other sites are only for information, and are from r²SCAN's energies in the first supercell, counted from HSE06's valence-band top. On O6 it costs 0.15 eV more in mid-gap, and has (+1/0) at 5.29 eV; (0/−1) unsettled at 7.38 eV. On O9 it costs 0.08 eV more in mid-gap, and has (+1/−1) at 5.34 eV.", "These further numbers aren't settled. A state at a charge of 0 isn't counted, since a carrier might trap itself more deeply. If it is counted, then by r²SCAN's own states, at +1, 0 and −1, the metastable (+1/0) lies 0.15 eV below the conduction-band bottom. At a charge of 0 the search for a trapped electron found one that is bound by 0.36 eV, but only 24% of it lies on its leading atom. The distortion that traps the electron costs 2.65 eV, so that its light would peak at 4.69 eV.", "Cl₂ and O₂ are taken as no richer than at 1000 K and 1 bar, and all else is at 0 K. With the Fermi level less than 1.10 eV above the valence-band top its energy is below zero, so it would form until it had pushed the Fermi level back. The supercell's shape and volume were held, and the strain around this Cl reaches its images, so the formation energies may be too high or too low."]}, "run_times": {"this_property": ["Our DFT code, r²SCAN single point (32 atoms, 36 k-points): 6 s on 16 vCPUs (AMD EPYC).", "Our DFT code, HSE06 single point with band energies (32 atoms, 24 k-points, bands at 5 k-points): 2.2 min on 16 vCPUs (AMD EPYC).", "Our DFT code, r²SCAN single point with band energies (32 atoms, 72 k-points, bands at 4 k-points): 13 s on 16 vCPUs (AMD EPYC).", "Our DFT code, r²SCAN DFPT Γ-point phonons, permittivity and Born charges with their ground state (32 atoms, 36 k-points, further k-points of its own for the field's response): 88 s on 16 vCPUs (AMD EPYC).", "pydefect, finite-size charge corrections, 51 runs: 2 to 5 s each on 4 vCPUs, summing to 2.4 min.", "Our DFT code, r²SCAN single point, 4 runs (96 atoms, 1 k-point): from 21 s to 97 s (spin-polarised) on 4 vCPUs (Intel Xeon), summing to 3.7 min.", "Its runs, timed or not, include those on the perfect crystal, and any on an element, but not those behind its hull of competing phases."]}}